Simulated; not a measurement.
{"formula": "Y3MgAl2", "space_group": "P-3m1", "property": "orbital make-up of the electronic states", "method": {"name": "r²SCAN, with Löwdin's projections of the states", "program": "our DFT code", "known_error": "In our tests on 61 crystals, our DFT code and VASP agreed within 0.05 eV on a centre and 1 point on a share nine times in ten, but another choice of orbitals often changes a share by 10 to 60% of itself, and typically moves a centre by 0.1 eV, or by 0.3 for an early metal's d and 0.7 for a metal's p."}, "notes": ["Our DFT code projects the states on free atoms' orbitals, made orthogonal by Löwdin's method, and our own script averages over energy, so counts and shares are approximate.", "A shell's centre is the mean energy of the middle 80% of its filled states, over all its element's atoms, and its marks are the means around their 10% and 90% points. Its count includes its share of the bonds, so a formally empty shell has one too.", "Energies are from the Fermi level, and states are counted down to −17 eV. A shell may have gaps between its marks, so its centre is a mean and needn't be a level. Weight in a distant band can pull a mark far out, and the centre too.", "Densities of states are of both spins, and are converged to about 5%, except beside narrow peaks and in dips. Those at the Fermi level are averaged over about 0.1 eV, so beside a steep edge they take in its tail.", "The rest of the states lies in shells that aren't named, such as most elements' outer s, or in no orbital, as between the atoms. Most metals' empty p shells aren't projected on, so their neighbours' counts and shares take in part of that weight.", "The d shell of Y is wide enough to take in part of the neighbours' states, so its weight in the filled states and at the Fermi level can be too high."], "values": {"filled_shells": {"Y 4d": {"electrons_per_atom": 2.3, "centre_eV": -1.64, "lower_mark_eV": -4.3, "upper_mark_eV": -0.3}, "Al 3p": {"electrons_per_atom": 2.4, "centre_eV": -1.9, "lower_mark_eV": -4.1, "upper_mark_eV": -0.7}}, "states_at_the_fermi_level_per_eV_per_atom": 0.49, "mean_states_per_eV_per_atom_in_ranges_from_the_fermi_level": {"−1.5 to 0 eV": 0.66, "−0.3 to 0 eV": 0.53, "0 to 0.3 eV": 0.43, "0 to 1.5 eV": 0.74}, "shares_at_the_fermi_level_percent": {"Y 4d": 75, "Al 3p": 12, "the rest": 13}, "states_at_the_fermi_level_per_eV_per_atom_of_its_element": {"Y 4d": 0.73, "Al 3p": 0.18}}, "structure": {"cell": {"a": 5.17, "c": 12.679}, "sites": [["Y", "2c", 0, 0, 0.244], ["Y", "2d", "1/3", "2/3", 0.0777], ["Y", "2d", "1/3", "2/3", 0.5826], ["Mg", "2d", "1/3", "2/3", 0.3304], ["Al", "1a", 0, 0, 0], ["Al", "1b", 0, 0, 0.5], ["Al", "2d", "1/3", "2/3", 0.8259]], "relaxed_in": "r²SCAN", "starting_structure": "a calculated one from the Alexandria database"}, "ground_state": {"method": "r²SCAN", "program": "our DFT code", "energy_above_hull_meV_per_atom": 9, "magnetic_order": "none"}, "notes_on_the_results": {"notes": ["Within 1.5 eV of the Fermi level the density of states, per eV and atom and averaged over about 0.1 eV, is highest (1.19) at +1.05 eV. Within 1.5 eV of the Fermi level it is lowest (0.38) at +0.45 eV."]}, "run_times": {"this_property": ["Our DFT code, r²SCAN single point with density of states (12 atoms, 192 k-points, 1,350-point k-mesh for the density of states): 19 s on 16 vCPUs (AMD EPYC)."]}}